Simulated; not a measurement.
{"title": "Cu dissolved in hexagonal MoC", "series": ["Cu in conducting carbides, between the sites", "Cu in conducting carbides, on a metal's site", "Cu in conducting carbides, on a non-metal's site", "Guests in hexagonal MoC, between the sites", "Guests in hexagonal MoC, on the C site", "Guests in hexagonal MoC, on the Mo site"], "method": "Plane-wave PAW DFT in our DFT code, in a neutral periodic cell of the ideal crystal, of fixed size, at 0 K, with no zero-point energy or spin–orbit coupling. The learned potential PET-OMat-S 1.0 proposed starting structures, and gives none of the values. r²SCAN relaxed them with quicker settings: a 2×2×2 k-mesh, a smearing of 0.2 eV, coarser grids, larger cores for a host's late metals, and plane waves that fade out around 390 eV. r²SCAN's energies are single points at those structures, on a 6×6×6 mesh (interpolated from a coarser one) with that cutoff at 450 eV and a search for lower electronic and magnetic states, and are extrapolated from a smearing of 0.1 eV to none. PBEsol, RPBE and optB86b-vdW gave single points on the coarse mesh, with spin only where r²SCAN has moments and with those structures stretched to each one's own lattice, and take r²SCAN's correction for the mesh.", "definitions": "A solution energy is that of putting one guest atom in the crystal, and is positive where that costs energy. The guest comes from face-centred cubic Cu. A removed host atom goes to a reservoir at either of two limits. Each is where the host meets that pure element (body-centred cubic Mo; diamond) or, if that comes first, where the other element's vacancies cost nothing. Each method has its own limits, which are named as in r²SCAN. These are outer bounds, which ignore antisites, the host's other compounds and any that the guest would form. A relaxation volume is by how much the defect would swell the crystal at a fixed shape (which the bulk modulus also assumes), from the cell's pressure. The strain energy is roughly what that swelling would take off the solution energy, and hasn't been taken off. A route's highest saddle includes the making of any vacancy, and so is its activation energy in equilibrium, along its easiest direction. Routes and sites that aren't listed aren't compared, and may be lower.", "known_errors": "These solution energies haven't been checked against measurements. Interstitials' barriers in compounds haven't been checked against measurements. In compounds, activation energies were on average 51% off the measured ones, and 9 of 10 were too high. That misses our mark for the values. In tests, a final mesh 1.6 times as dense moved 9 solution energies by 0.03 eV on average (0.9% of their size, and 0.06 eV at most). Cells of twice the size moved 15 solution energies by 0.05 eV on average (1.4% of their size, and 0.19 eV at most). VASP in our DFT code's place moved 9 solution energies by 0.01 eV on average (0.3% of their size, and 0.03 eV at most).", "host": {"name": "hexagonal MoC", "structure": "WC type", "space_group": "P-6m2 (187)", "r²SCAN lattice constants, Å": [2.912, 2.912, 2.817], "r²SCAN bulk modulus, GPa": 365, "supercell": "128 sites, at least 11.27 Å from their images", "formation energy, eV per atom": {"r²SCAN": -0.21, "PBEsol": -0.23, "RPBE": -0.18, "optB86b-vdW": -0.23}, "r²SCAN mean Bader charges, e": {"Mo": 1.34, "C": -1.34}, "r²SCAN chemical potentials, in eV from the pure elements'": {"Mo-rich": {"Mo": 0.0, "C": -0.43}, "C-rich": {"Mo": -0.43, "C": 0.0}}}, "sites": {"on the Mo site": {"solution energy, eV": {"against pure Mo": {"r²SCAN": 4.16, "PBEsol": 4.16, "RPBE": 3.94, "optB86b-vdW": 4.1}, "Mo-rich": {"r²SCAN": 4.16, "PBEsol": 4.16, "RPBE": 3.94, "optB86b-vdW": 4.1}, "C-rich": {"r²SCAN": 3.73, "PBEsol": 3.71, "RPBE": 3.57, "optB86b-vdW": 3.65}}, "agreement": "r²SCAN, PBEsol, RPBE and optB86b-vdW put its value against pure Mo from 3.94 to 4.16 eV, a spread of 5% of r²SCAN's value.", "in r²SCAN": {"guest's nearest atoms' distances, Å": {"C": [2.28, 2.28, 2.29, 2.29, 2.29, 2.3], "Mo": [2.76, 2.76, 2.9, 2.9, 2.9, 2.9, 2.91, 2.91]}, "guest's Bader charge, e": 0.49, "guest's Bader volume, Å³": 10.1, "guest's moment, μB": 0.0, "relaxation volume, Å³": -0.9, "those distances in the perfect crystal, Å": {"C": [2.19, 2.19, 2.19, 2.19, 2.19, 2.19], "Mo": [2.82, 2.82]}, "guest's distance from the site, Å": 0.01, "largest move of a host atom, Å": 0.1, "strain energy of the fixed cell, eV": 0.0, "atoms around the guest (x y z from it, Å)": "C 0.00 1.76 1.45; C 0.00 1.76 -1.45; C -1.54 -0.89 -1.45; C 1.54 -0.89 1.45; C -1.54 -0.89 1.45; C 1.54 -0.89 -1.45; Mo 0.00 -0.01 -2.76; Mo 0.00 -0.01 2.76; Mo -1.44 2.51 0.00; Mo 1.44 2.51 0.00; Mo -2.90 -0.02 0.00; Mo 2.90 -0.02 0.00; Mo -1.46 -2.51 0.00; Mo 1.46 -2.51 0.00"}}, "on the C site": {"solution energy, eV": {"against pure C": {"r²SCAN": 5.65, "PBEsol": 5.54, "RPBE": 5.45, "optB86b-vdW": 5.46}, "Mo-rich": {"r²SCAN": 5.22, "PBEsol": 5.09, "RPBE": 5.08, "optB86b-vdW": 5.01}, "C-rich": {"r²SCAN": 5.65, "PBEsol": 5.54, "RPBE": 5.45, "optB86b-vdW": 5.46}}, "agreement": "r²SCAN, PBEsol, RPBE and optB86b-vdW put its value against pure C from 5.45 to 5.65 eV, a spread of 4% of r²SCAN's value.", "in r²SCAN": {"guest's nearest atoms' distances, Å": {"Mo": [2.32, 2.32, 2.32, 2.32, 2.33, 2.33], "C": [2.8, 2.8, 2.91, 2.91, 2.91, 2.92, 2.92, 2.92]}, "guest's Bader charge, e": -0.37, "guest's Bader volume, Å³": 10.7, "guest's moment, μB": 0.0, "relaxation volume, Å³": 9.2, "those distances in the perfect crystal, Å": {"Mo": [2.19, 2.19, 2.19, 2.19, 2.19, 2.19], "C": [2.82, 2.82]}, "guest's distance from the site, Å": 0.01, "largest move of a host atom, Å": 0.13, "strain energy of the fixed cell, eV": 0.07, "atoms around the guest (x y z from it, Å)": "Mo -1.54 0.89 -1.49; Mo -1.54 0.89 1.49; Mo 1.55 0.88 1.49; Mo 1.55 0.88 -1.49; Mo 0.01 -1.79 -1.49; Mo 0.01 -1.79 1.49; C 0.01 -0.01 -2.80; C 0.01 -0.01 2.80; C -1.47 2.51 0.00; C -2.91 0.01 0.00; C 1.48 2.51 0.00; C -1.43 -2.54 0.00; C 2.92 0.01 0.00; C 1.45 -2.54 0.00"}}, "added, as an interstitial": {"solution energy, eV": {"r²SCAN": 5.83, "PBEsol": 5.82, "RPBE": 5.91, "optB86b-vdW": 5.86}, "agreement": "r²SCAN, PBEsol, RPBE and optB86b-vdW put it from 5.82 to 5.91 eV, a spread of 2% of r²SCAN's value.", "in r²SCAN": {"form": "The guest lies off the sites, 1.68 Å from the nearest.", "guest's nearest atoms' distances, Å": {"C": [1.84, 1.84, 1.84], "Mo": [2.33, 2.33, 2.33, 2.33, 2.33, 2.33]}, "guest's Bader charge, e": -0.08, "guest's Bader volume, Å³": 8.1, "guest's moment, μB": 0.0, "relaxation volume, Å³": 13.6, "atoms around the guest (x y z from it, Å)": "C -1.59 0.92 0.00; C 1.59 0.92 0.00; C 0.00 -1.84 0.00; Mo 0.00 1.80 -1.48; Mo 0.00 1.80 1.48; Mo -1.56 -0.90 1.48; Mo 1.56 -0.90 1.48; Mo -1.56 -0.90 -1.48; Mo 1.56 -0.90 -1.48; C 0.00 -1.70 -2.82; C -1.47 0.85 2.82; C 1.47 0.85 2.82; C 0.00 -1.70 2.82; C -1.47 0.85 -2.82; C 1.47 0.85 -2.82; C -2.94 -1.70 0.00; C 2.94 -1.70 0.00; C 0.00 3.40 0.00", "strain energy of the fixed cell, eV": 0.16}}}, "compared": {"Mo-rich": {"lowest of these sites": {"r²SCAN": "Mo site", "PBEsol": "Mo site", "RPBE": "Mo site", "optB86b-vdW": "Mo site"}, "each route's highest saddle over the guest on its lowest site, eV": {"as an interstitial": {"r²SCAN": 4.52, "PBEsol": 4.24, "RPBE": 4.46, "optB86b-vdW": 4.35}, "by Mo vacancies": {"r²SCAN": 8.13, "PBEsol": 8.72, "RPBE": 7.76, "optB86b-vdW": 8.43}, "by C vacancies": {"r²SCAN": 4.43, "PBEsol": 4.14, "RPBE": 4.07, "optB86b-vdW": 4.14}}, "lowest of these routes": {"r²SCAN": "by C vacancies", "PBEsol": "by C vacancies", "RPBE": "by C vacancies", "optB86b-vdW": "by C vacancies"}}, "C-rich": {"lowest of these sites": {"r²SCAN": "Mo site", "PBEsol": "Mo site", "RPBE": "Mo site", "optB86b-vdW": "Mo site"}, "each route's highest saddle over the guest on its lowest site, eV": {"as an interstitial": {"r²SCAN": 4.94, "PBEsol": 4.69, "RPBE": 4.83, "optB86b-vdW": 4.8}, "by Mo vacancies": {"r²SCAN": 7.7, "PBEsol": 8.27, "RPBE": 7.39, "optB86b-vdW": 7.98}, "by C vacancies": {"r²SCAN": 5.72, "PBEsol": 5.49, "RPBE": 5.18, "optB86b-vdW": 5.49}}, "lowest of these routes": {"r²SCAN": "as an interstitial", "PBEsol": "as an interstitial", "RPBE": "as an interstitial", "optB86b-vdW": "as an interstitial"}}}, "run_times": ["r²SCAN relaxation of the perfect supercell, in our DFT code (128 atoms): 54 s on 16 vCPUs (AMD EPYC).", "r²SCAN single points at the full cutoff, on the fine mesh with a search for lower electronic states, and on the coarse mesh, in our DFT code, 6 runs (128 to 129 atoms): 450 to 1,275 s each on 16 vCPUs (AMD EPYC).", "single points in PBEsol, RPBE, optB86b-vdW, in our DFT code, 4 runs (128 to 129 atoms): 96 to 577 s each on 8 vCPUs (AMD EPYC).", "relaxations of a reference crystal or molecule in each functional, in our DFT code, 8 runs (1 to 8 atoms): 5 to 15 s each on 8 vCPUs (AMD EPYC).", "a search for single sites' forms with the learned potential PET-OMat-S 1.0, which only proposes structures, 2 runs (128 atoms): 41 to 48 s each on 4 vCPUs (Intel Xeon).", "r²SCAN relaxations of one site, in our DFT code, 2 runs (128 atoms): 84 to 102 s each on 8 vCPUs (AMD EPYC).", "a search for forms and paths with the learned potential PET-OMat-S 1.0, which only proposes structures (129 atoms): 6,532 s on 8 vCPUs (AMD EPYC).", "a stretch of the search for the lowest path, which is many r²SCAN relaxations and elastic bands, in our DFT code (129 atoms): 1,862 s on 16 vCPUs (AMD EPYC).", "single points in HSE06, in our DFT code (129 atoms): 51 s on one H200."]}